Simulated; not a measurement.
{"formula": "NdZn11", "space_group": "I4_1/amd", "property": "optical response and colour of a metal", "method": {"name": "r²SCAN", "program": "our DFT code", "known_error": "In our tests on 21 metals, its reflectance near 633 nm missed the measured one by 4 percentage points in the median, but by 19 to 28 in copper, TiN and AuAl₂, and in an earlier test by 38 in VN."}, "notes": ["The spectrum is that of independent particles, without local fields or spin–orbit coupling. The free electrons' damping isn't calculated, but taken as 0.1 eV. The transitions between bands are smeared by 0.1 eV, and their lifetimes, which would smooth peaks and dips, are left out.", "A reflectance is a flat surface's at normal incidence, and the colour is that of its mirror reflection in daylight. They and ε are means over polarisations. The film is free-standing and has that mean ε, and the sunlight is AM1.5G. The sphere is far smaller than the wavelength, and a value for a range is a mean over photon energy.", "The 4f electrons of Nd are held in the core, so every transition from or to them is missing.", "The lowest plasmon is taken as the first energy at which ε₁ rises through zero with an ε₂ under 2, or under 5 if that zero is sharp. The strongest peak of energy loss can lie far higher. Over 8 eV ε₁ often grazes zero, so the plasmon can be many eV wide, and another zero could have counted. Its energy hasn't been tested against measurement.", "The remaining notes are on the crystal's structure and ground state.", "Nd is calculated as trivalent, with its 4f electrons held in the core, so their moment and levels are left out. Its PAW file is pslibrary's, regenerated with an added f projector that was set by agreement with VASP."], "caution": "The crystal's structure or ground state is in some doubt; see the notes after the results.", "structure": {"origin_choice": 2, "cell": {"a": 10.49, "c": 6.749}, "sites": [["Nd", "4a", 0, 0.75, 0.125], ["Zn", "4b", 0, 0.25, 0.375], ["Zn", "8d", 0, 0, 0.5], ["Zn", "32i", 0.1223, 0.0441, 0.1787]], "relaxed_in": "r²SCAN", "starting_structure": "a measured one from the Crystallography Open Database"}, "values": {"unscreened_plasma_energy_of_free_electrons_eV": 3.91, "least_unscreened_plasma_energy_over_polarisations_eV": 3.71, "polarisation_of_plasmon_and_onset": "along c", "lowest_plasmon_eV": 12.63, "interband_onset_eV": null, "reflectance_percent": {"450 nm": 71, "550 nm": 68, "633 nm": 65, "650 nm": 64}, "permittivity_at_633_nm": {"ε1": 2.8, "ε2": 46}, "interband_ε2": {"0.5 eV": 64, "0.75 eV": 54, "1 eV": 40, "1.25 eV": 36, "1.5 eV": 42, "2 eV": 46, "3 eV": 20, "5 eV": 4.8}, "colour_CIELAB": {"L*": 86, "a*": -2, "b*": -2, "C*": 3}, "sunlight_absorbed_by_an_opaque_piece_percent": 34, "daylight_through_a_10_nm_film_percent": 8, "width_of_hyperbolic_range_eV": 0.0, "absorption_of_a_small_sphere_in_water_um2_per_um3": {"400 to 700 nm": 7.6, "700 to 1350 nm": 3.2}, "mean_interband_ε2_from_800_to_2500_nm": 45}, "ground_state": {"method": "r²SCAN", "program": "our DFT code", "energy_above_hull_meV_per_atom": 0, "magnetic_order_without_4f_moments": "none"}, "notes_on_the_results": {"notes": ["The free electrons' plasma energy is 3.91 eV (3.7 across c and 4.3 along c). The plasmon is given for light polarised along c, where the crystal conducts best. That polarisation's ε₁ first rises through zero at 0.99 eV, but with an ε₂ of 39 that is too damped to count as a plasmon. The lowest zero that is sharp, or has little loss, is the plasmon at 12.63 eV.", "Up to 8 eV, the mean ε₂ of the transitions between bands has a local peak of 46 at 2.0 eV. For light polarised along c, the ε₂ of the transitions between bands is already over 1 at 0.3 eV, the lowest energy that is looked at, so no onset is given. A clear window, in which it stays under 1 just above the plasmon, is looked for only where the plasmon lies under 5 eV.", "At 633 nm, by axis, ε is 6.3 + 44i across c and −4.2 + 49i along c. Depending on the polarisation, it reflects 64% across c and 68% along c, a contrast of 4 points.", "The absorption of a small sphere of it in water has no strong, clear peak between 0.5 and 5 eV, but rises to 63 μm² per μm³ by 5 eV. The sphere's plasmon needs ε₁ near −3.5 and a small ε₂.", "From 1.84 eV to 2.10 eV, ε₁ is negative for one polarisation and positive for another, and that is the widest of several such stretches. But to count as hyperbolic it has to be larger in size than ε₂ in both, and no such range is 0.05 eV wide. Within that stretch it comes nearest at 1.98 eV, where ε is 5.1 + 44i across c and −5.1 + 48i along c.", "The remaining notes are on the crystal's structure and ground state.", "Learned potentials relaxed some other structures of this formula and put them higher, and DFT didn't calculate them, so one may still be lower."]}, "run_times": {"this_property": ["Our DFT code, r²SCAN single point with independent-particle optics (24 atoms, 180 k-points, 90-point k-mesh for the optics, 268 bands, k·p interpolation between the k-points): 58 s on 16 vCPUs (AMD EPYC)."]}}